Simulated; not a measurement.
{"formula": "TlSr2FeO5", "space_group": "Cmc2_1", "property": "altermagnetism and spin splitting", "method": {"name": "r²SCAN+U (U = 2.5 eV on Fe)", "program": "dft", "known_error": "Its classing of a given order agreed with a second analysis for all 137 antiferromagnets in our tests, so it is as sure as the calculated order and structure."}, "notes": ["The values leave out spin–orbit coupling.", "The remaining notes are on the crystal's structure and ground state.", "In our tests on oxides, the gap in r²SCAN with a U missed measured ones by 0.5 eV on average, and was about as often too wide as too narrow.", "r²SCAN+U can choose the wrong magnetic order, or give one to a crystal that really has none."], "caution": "The crystal's structure or ground state is in some doubt; see the notes after the results.", "values": {"is_altermagnet": false, "largest_spin_moment_within_a_sphere_μB": 3.7, "best_other_order_less_best_altermagnet_meV_per_magnetic_atom": -83}, "structure": {"cell": {"a": 3.397, "b": 14.554, "c": 10.352}, "sites": [["Tl", "4a", 0, 0.2167, 0], ["Sr", "4a", 0, 0.1172, 0.2977], ["Sr", "4a", 0, 0.1282, 0.7159], ["Fe", "4a", 0, 0.4923, 0.5265], ["O", "4a", 0, 0.0479, 0.9631], ["O", "4a", 0, 0.2876, 0.3554], ["O", "4a", 0, 0.2957, 0.6409], ["O", "4a", 0, 0.3792, -0.0078], ["O", "4a", 0, 0.5021, 0.2065]], "relaxed_in": "r²SCAN+U (U = 2.5 eV on Fe)", "starting_structure": "a calculated one from the Alexandria database"}, "ground_state": {"method": "r²SCAN+U", "program": "dft", "energy_above_hull_meV_per_atom": 30, "magnetic_order": "antiferromagnetic"}, "notes_on_the_results": {"notes": ["In the calculated order, spins are opposed in all of the Fe–Fe pairs at 3.40 Å. The real crystal's pattern can be another.", "It isn't an altermagnet, since a translation takes one spin's atoms to the other's, which makes the two spins' bands the same at every k-point. Of the orders that were searched, the best altermagnet lies 83 meV per Fe higher. That compares the best order of each sort on the structure and k-points of the search's rougher runs, and so leaves out what each gains by relaxing.", "The remaining notes are on the crystal's structure and ground state.", "The crystal's relaxation moved far from the starting structure."]}}